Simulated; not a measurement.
{"formula": "ScFe4Zn8", "space_group": "I4/mmm", "property": "Bader charges", "method": {"name": "r²SCAN, with Bader's analysis of the density", "program": "our DFT code", "known_error": "In our tests on over 100 crystals, our DFT code's and VASP's mean charges of an element differed by 0.01 e in the median, and by about 0.3 e at most, in perchlorates, where our DFT code's match a calculation with all the electrons."}, "notes": ["Sites are numbered by element in the order of the structure's list, and are given only where an element's atoms differ by 0.05 e or more.", "A Bader charge is not an oxidation state: in a salt it's usually smaller, and in an alloy it also counts how the atoms share the space.", "Our own script averages the atoms' charges, and gives any maximum of the density on a bond between two like atoms of a non-metal or metalloid to those atoms.", "Electrons between the atoms, as in an electride, count as an atom's unless the density has a maximum there.", "The remaining notes are on the crystal's structure and ground state.", "r²SCAN puts the magnetic metals Cr, Fe and Co too low in energy beside many of their compounds, so one that has been made can seem unstable, most of all where that element is among its competing phases.", "r²SCAN can give a metal moments that are too large, or that the real one lacks, and can choose the wrong order."], "structure": {"cell": {"a": 8.591, "c": 5.013}, "sites": [["Sc", "2a", 0, 0, 0], ["Fe", "8f", 0.25, 0.25, 0.25], ["Zn", "8i", 0.3368, 0, 0], ["Zn", "8j", 0.2783, 0.5, 0]], "relaxed_in": "r²SCAN", "starting_structure": "a calculated one from the Alexandria database"}, "values": {"mean_charges_e": {"Sc": 1.59, "Fe": -0.08, "Zn": -0.16}, "charges_of_unlike_sites_e": {"Zn1": -0.1, "Zn2": -0.22}, "mean_basin_volumes_Å3": {"Sc": 12.1, "Fe": 13.4, "Zn": 14.9}}, "ground_state": {"method": "r²SCAN", "program": "our DFT code", "energy_above_hull_meV_per_atom": 94, "magnetic_order": "antiferromagnetic"}, "run_times": {"this_property": ["Our DFT code, r²SCAN single point with Bader charges (13 atoms, 500 k-points, spin-polarised): 69 s on 16 vCPUs (Intel Xeon)."]}}